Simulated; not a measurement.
{"formula": "MgTa2O6", "space_group": "Pbcn", "property": "point defect", "of": {"defect": "Ta on Mg's site"}, "method": {"name": "r²SCAN supercell at one k-point, searched from several starting structures in PBEsol, relaxed in VASP, given its energies by single points in our DFT code, corrected for its size, and set against HSE06's band edges", "program": "VASP 6.6.1 for the supercells' structures, with our DFT code for their energies, our DFT code for the band edges and the permittivity, our DFT code for the search for higher spins, and pydefect 0.10.1 for the correction", "known_error": "This sort of defect wasn't checked systematically, but donors' levels deeper than 0.1 eV were 0.4 eV from measured ones on average, and anion vacancies' 0.6 eV; formation energies were 0.5 eV off for Schottky and Frenkel pairs, nearly all in halides, and a like calculation of neutral oxygen vacancies was 0.8 eV off. All those tests but the oxygen vacancies' had VASP's energies for the supercells, and not our DFT code's. For those energies the cells weren't relaxed again in our DFT code, which would usually change the energies only slightly. A capture's relaxation and emission peak are more sensitive to that."}, "notes": ["Charges from +3 to −3 were calculated, in a supercell of 144 atoms whose images lie 11.4 Å apart. There, at one mean-value k-point, away from Γ, VASP relaxed 33 defect structures with PBEsol, and then, with r²SCAN, the best at each charge that the defect held. A relaxation stops, often at its first step in the second functional, once it is predicted to gain under 4 meV more in the first or 8 meV in the second, and that gain is counted. One that runs out of steps may have up to 50 meV left. The size correction (after Kumagai and Oba) uses a static permittivity of 12 to 24 by axis.", "Where Ta has a partly filled d or f shell, its levels are less sure, since r²SCAN misplaces such a shell.", "The remaining notes are on the crystal's structure and ground state.", "In a wide-gap oxide of Ti, V, Nb, Ta, Mo or W, the gap in r²SCAN is typically 0 to 15% below the measured edge of absorption, by our tests."], "caution": "Some of these results are doubtful; see the notes after them.", "structure": {"cell": {"a": 14.19, "b": 5.713, "c": 5.038}, "sites": [["Mg", "4c", 0, 0.1606, 0.25], ["Ta", "8d", 0.1598, 0.3215, 0.7424], ["O", "8d", 0.0793, 0.1155, 0.5902], ["O", "8d", 0.0962, 0.3952, 0.0712], ["O", "8d", 0.2442, 0.3745, 0.4176]], "relaxed_in": "r²SCAN", "starting_structure": "a guess, made by putting other elements into another crystal's structure, and relaxing or resizing it with learned potentials"}, "values": {"host_band_gap_eV": 5.76, "stable_charges": [3, 2, 1, -2, -3], "further_charges_may_be_stable": true, "transition_levels": [{"charges": "+3/+2", "above_valence_band_eV": 4.29, "below_conduction_band_eV": 1.47}, {"charges": "+2/+1", "above_valence_band_eV": 4.8, "below_conduction_band_eV": 0.96}, {"charges": "+1/-2", "above_valence_band_eV": 5.13, "below_conduction_band_eV": 0.63}, {"charges": "-2/-3", "above_valence_band_eV": null, "below_conduction_band_eV": null}], "formation_energy_with_fermi_level_at_valence_band_top_eV": {"+3": -12.12, "+2": -7.83, "+1": -3.03, "0": 2.11, "-1": 7.23, "-2": 12.35, "-3": null}, "formation_energy_with_fermi_level_in_mid_gap_eV": -3.48, "growth_for_these_energies": {"favours_the_defect": "most", "chemical_potentials_from_elements_at_0_K_eV": {"Ta": -0.11, "Mg": -2.35}, "in_equilibrium_with": ["solid Ta₂O₅ (structure by analogy)", "solid Ta₄O₅ (structure by analogy)"]}, "opposite_growth": {"chemical_potentials_from_elements_at_0_K_eV": {"Ta": -8.35, "Mg": -4.97}, "in_equilibrium_with": ["O₂ gas at 1000 K and 1 bar", "solid Mg₄Ta₂O₉ from the Materials Project"], "adds_to_formation_energy_eV": 5.62}, "unpaired_electrons": {"+3": 0, "+2": 1, "+1": 2, "-2": 1, "-3": 2}, "capture_of_a_carrier": {"charge_before": 2, "captures": "hole", "zero_phonon_line_eV": 4.29, "relaxation_energy_eV": 0.63, "mean_phonon_energy_meV": 92, "huang_rhys_factor": 6.9, "classical_barrier_to_nonradiative_capture_eV": 5.34, "emission_peak_if_radiative_eV": 3.66, "emission_width_at_300_K_eV": 0.58}}, "ground_state": {"method": "r²SCAN", "program": "our DFT code", "energy_above_hull_meV_per_atom": 0, "magnetic_order": "none"}, "notes_on_the_results": {"notes": ["Aligned by the mean electrostatic potential, HSE06's valence-band top lies 0.75 eV below r²SCAN's, and its conduction-band bottom 0.36 eV above r²SCAN's, whose gap is 4.66 eV with the supercell's settings. These values leave out spin–orbit coupling, which narrows the ground state's gap by 0.03 eV. Unless it is said below, a deep level stays put while those edges move, so its depth changes by that edge's shift.", "The formation energies and levels are from single points in our DFT code with r²SCAN, at the same k-point, on the structures that VASP relaxed: the perfect cell's and the defect's at charges of +3, +2, +1, 0, −1, −2 and −3. The elements' energies are our DFT code's too, as the chemical potentials are. The structures, the spins, the orbitals that decide which states count and the relaxation that follows a capture are VASP's. So are r²SCAN's own gap and band edges above, and the energy by which the perfect crystal traps a carrier, which therefore compares only roughly with the energies here.", "The level (+1/−2) takes more than one electron at once, but there the charge 0 lies 0.01 eV higher and −1 lies 0.00 eV higher, so near that a negative U isn't shown. It isn't clear whether one of its orbitals shifts with a band edge from r²SCAN to HSE06, which leaves its level (−2/−3) unsettled.", "At a charge of +3, it has 6 O at 1.97 to 2.03 Å, where Mg had 6 O at 2.07 to 2.11 Å. At a charge of +2, with one unpaired electron and 58% of the atoms' spin on one Ta, it has 6 O at 2.01 to 2.06 Å, where Mg had 6 O at 2.07 to 2.11 Å. At a charge of +1, with two unpaired electrons and 46% of the atoms' spin on one Ta, it has 6 O at 2.02 to 2.08 Å, where Mg had 6 O at 2.07 to 2.11 Å. At a charge of −2, with one unpaired electron and 46% of the atoms' spin on one Ta, it has 6 O at 1.92 to 2.11 Å, where Mg had 6 O at 2.07 to 2.11 Å. At a charge of −3, with two unpaired electrons and 60% of the atoms' spin on five Ta, it has 6 O at 1.89 to 2.14 Å, where Mg had 6 O at 2.07 to 2.11 Å.", "Where a closed shell's last filled and first empty orbitals lay close in energy and were at least partly localised, our DFT code relaxed it in r²SCAN both without spin and as a triplet. For the charge of −1, where they lay 0.42 eV apart, the triplet was then relaxed in VASP too, and there it lies 0.06 eV lower than the closed shell, and so takes its place. So the spin at −1 is unsure in r²SCAN. The same test on that triplet gave a quintet, which lies 0.18 eV higher than the triplet. No state with opposed spins and no net moment was sought.", "At a charge of +2 the defect can capture a hole from the valence-band top, which frees 4.29 eV. The atoms then move, by 1.2 amu^½ Å in mass-weighted distance, and give 0.63 eV to phonons, so the emission peaks at 3.66 eV. Of that relaxation, 0.28 eV is the correction for the cell's size, mostly for the ions' polarisation beyond it. The motion and its forces are only those within the cell. By the forces that set off that motion, the phonons' mean energy is 92 meV, and so the Huang–Rhys factor is 6.9. That makes the band 0.56 eV wide at half its height in the cold, and 0.58 eV at 300 K. The two states' parabolas cross 5.3 eV up, which is the classical barrier to capture without light. Any error in HSE06's gap passes into these energies. Stiff modes rule the phonons' mean energy, so the Huang–Rhys factor is a lower bound. This isn't the light of a transition within Ta's own d or f shells, which wasn't calculated. The hole is taken from its band's edge, though by this method it first traps itself in this crystal, by 0.69 eV, which would lower the zero-phonon line by as much. In our tests in GaN, this method's emission peaks were 0.15 to 0.9 eV too low.", "These numbers aren't settled, and are only for information. With the Fermi level at the valence-band top, the formation energy came out at 17.48 eV at a charge of −3. Counted from the valence-band top, the runs put the level (−2/−3) at 5.13 eV.", "O₂ is taken as no richer than at 1000 K and 1 bar, and all else is at 0 K. With the Fermi level less than 4.04 eV above the valence-band top its energy is below zero, so it would form until it had pushed the Fermi level back.", "Each charge's spin was chosen at a k-point that splits degenerate levels, and in PBEsol unless another came close there or a triplet was run as above, so a higher one may be the true one. Only the nearest neighbours are listed, so longer bonds may be left out. In such a compound of Ta, HSE06's gap may be too wide as well as too narrow, and the levels' depths err with it. The edges' error also passes into the formation energies of charged states, and of those with a shallow or localised carrier."]}, "run_times": {"this_property": ["Our DFT code, r²SCAN single point (36 atoms, 24 k-points): 12 s on 4 vCPUs (Intel Xeon).", "Our DFT code, HSE06 single point with band energies (36 atoms, 18 k-points, bands at 2 k-points): 74 s on 16 vCPUs (AMD EPYC).", "Our DFT code, r²SCAN single point with band energies (36 atoms, 50 k-points, bands at 4 k-points): 5 s on 16 vCPUs (AMD EPYC).", "Our DFT code, r²SCAN DFPT Γ-point phonons, permittivity and Born charges with their ground state (36 atoms, 24 k-points, further k-points of its own for the field's response): 77 s on 16 vCPUs (AMD EPYC).", "pydefect, finite-size charge corrections, 42 runs: 2 to 5 s each on 4 vCPUs, summing to 92 s.", "Our DFT code, r²SCAN relaxation of a supercell's atoms, to compare its spins, 2 runs (144 atoms, 1 k-point): 4.3 min (3 steps) and 20 min (spin-polarised, 6 steps) on 4 vCPUs (Intel Xeon).", "Our DFT code, r²SCAN relaxation of a supercell's atoms, to compare its spins, 2 runs (144 atoms, 1 k-point, spin-polarised): 3.1 min (3 steps) and 6.6 min (10 steps) on 16 vCPUs (Intel Xeon).", "Our DFT code, r²SCAN single point, 8 runs (144 atoms, 1 k-point): from 47 s to 3.8 min (spin-polarised, charged cell) on 4 vCPUs (Intel Xeon), summing to 21 min.", "Its runs, timed or not, include those on the perfect crystal, and any on an element, but not those behind its hull of competing phases."]}}